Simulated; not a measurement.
{"formula": "Tl2VTe3O12", "space_group": "R-3m", "property": "relaxed structure and formation energy", "method": {"name": "r²SCAN", "program": "our DFT code", "known_error": "On oxides and halides in our tests, it missed measured formation enthalpies by 0.07 eV per atom and volumes by 1% on average. Its competing phases and elements may have used any of our builds. Put on one zero, their energies agreed within 0.13 meV per atom in nine of ten, but about one magnetic run in fifty ended in another state."}, "notes": ["A learned potential took the relaxation's first steps, and DFT finished it. No distortion of lower symmetry was looked for, except any that an order of spins or orbitals brings, so the crystal may be unstable against one.", "The values with spin–orbit coupling rest on a further run, with no atom moved and the spins started along c. All the others leave it out. In our tests on six compounds, our DFT code and VASP differed by 0.01 eV per atom on average in the coupling's effect on the formation energy.", "The hull is built from a list of measured and predicted phases of these elements, in the same method. Most of those were relaxed by a learned potential and then loosely by DFT, which in a few left the potential's cell as it was.", "In our tests the cohesive energies of 22 transition metals missed by 0.4 eV per atom on average, and a compound carries its elements' errors in proportion.", "Without spin–orbit coupling, which lowers free atoms of Tl, Pb, Bi and Po, the cohesive energy is too high.", "A label such as O1 counts that element's sites, in the structure's order.", "The formation energy is relative to hcp Tl, bcc V, trigonal Te and O₂ molecules.", "Our list of phases has no other structure of this formula, so none was compared.", "Its gap is called direct or indirect in the zone of the magnetic cell, which is twice as large as the crystal's primitive cell and folds its bands.", "r²SCAN can choose the wrong magnetic order, or give one to a crystal that really has none."], "caution": "Some of these results are doubtful; see the notes after them.", "values": {"formation_energy_eV_per_atom": -1.32, "energy_above_hull_meV_per_atom": 2, "cohesive_energy_eV_per_atom": 4.08, "band_gap_eV": 0.69, "gap_is_direct": false, "least_direct_gap_eV": 0.72, "density_g_per_cm3": 6.73, "volume_Å3_per_atom": 14.18, "magnetic_order": "antiferromagnetic", "kind_of_order_is_decided_in_this_method": true, "net_moment_μB_per_formula_unit": 0.0, "formation_energy_with_spin_orbit_eV_per_atom": -1.286, "band_gap_with_spin_orbit_eV": 0.69, "dimensions_of_bonding": 3, "is_polar": false, "nearest_neighbours_Å": {"Te–O": 1.88, "V–O": 1.91, "Tl–O": 2.99}, "neighbours": {"Tl": "9 O (3 at 2.99, 3 at 3.13 and 3 at 3.36 Å) [9 more O at 3.66 to 3.75 Å]", "V": "6 O at 1.91 Å [VO₆ octahedron, angles 87 to 93°]", "Te": "6 O (2 at 1.88 and 4 at 1.95 Å) [TeO₆ octahedron, angles 86 to 94°]", "O1": "1 Te at 1.88 Å, 1 V at 1.91 Å (Te–O–V 137°) and 1 Tl at 2.99 Å", "O2": "2 Te at 1.95 Å (135° apart) and 2 Tl at 3.13 and 3.36 Å"}, "lowest_mixture_of_other_formulas": [{"formula": "TlTe2O6", "space_group": "C2/m", "share_of_atoms": 0.5, "formation_energy_eV_per_atom": -1.019, "structure_is_by_analogy": true}, {"formula": "TlVTeO6", "space_group": "Ima2", "share_of_atoms": 0.5, "formation_energy_eV_per_atom": -1.624, "structure_is_by_analogy": true}], "energy_above_that_mixture_meV_per_atom": 2}, "structure": {"cell": {"a": 7.181, "c": 17.149}, "sites": [["Tl", "6c", 0, 0, 0.3648], ["V", "3a", 0, 0, 0], ["Te", "9d", 0.5, 0, 0.5], ["O", "18h", 0.1288, 0.8712, 0.9396], ["O", "18h", 0.131, 0.869, 0.1933]], "relaxed_in": "r²SCAN", "before_relaxation": {"source": "a guess, made by putting other elements into another crystal's structure, and relaxing or resizing it with learned potentials", "space_group": "R-3m", "cell": {"a": 7.173, "c": 17.21}, "sites": [["Tl", "6c", 0, 0, 0.3608], ["V", "3a", 0, 0, 0], ["Te", "9d", 0.5, 0, 0.5], ["O", "18h", 0.1289, 0.8711, 0.9389], ["O", "18h", 0.1307, 0.8693, 0.1933]]}}, "notes_on_the_results": {"notes": ["Through its 9 O, Tl shares faces with 3 Te, edges with 3 Tl, and corners with 3 V and 6 Te. Through its 6 O, V shares corners with 6 Tl and 6 Te. Through its 6 O, Te shares faces with 2 Tl, and corners with 4 Tl, 2 V and 4 Te (Te–O–Te 135°).", "The relaxed crystal is itself among the listed phases, one built by analogy with a form of K₂VTe₃O₁₂.", "Spin–orbit coupling changes the gap by at most a third, and on average narrows the direct gaps by under a third of the least one, so the bands are taken not to be inverted by it. Its band edges weren't searched for again with spin–orbit coupling, so its gap with that may be too wide.", "Without a U, the gap in r²SCAN of a compound with moments on an open d shell can be several times too narrow."]}, "run_times": {"relaxation_and_ground_state": ["The learned potential PET-OMat, first guess at the structure, which DFT may not use (18 atoms): 9 s on 4 vCPUs (AMD EPYC).", "Our DFT code, r²SCAN single point, 3 runs (18 atoms): from 6 s (4×4×4 k-mesh, light settings) to 13 s (50 k-points, spin-polarised) on 4 vCPUs (Intel Xeon), summing to 29 s.", "Our DFT code, r²SCAN single point, 4 runs (spin-polarised): from 6 s (36 atoms, 32 k-points, light settings) to 13 s (18 atoms, 6×6×6 k-mesh) on 16 vCPUs (Intel Xeon), summing to 38 s.", "Our DFT code, r²SCAN relaxation, 6 runs: from 6 s (18 atoms, 7×7×7 k-mesh, 2 steps) to 19 s (18 atoms, 175 k-points, 4 steps) on 16 vCPUs, summing to 65 s.", "Our DFT code, r²SCAN single point with band energies, 3 runs (36 atoms, spin-polarised): from 23 s (36 k-points, bands at 10 k-points) to 44 s (98 k-points, bands at 37 k-points) on 16 vCPUs (Intel Xeon), summing to 95 s.", "Our DFT code, r²SCAN+SOC single point with band energies (36 atoms, 36 k-points, bands at 10 k-points): 2.0 min on 16 vCPUs (Intel Xeon).", "Together these used 88 vCPU-minutes."]}}